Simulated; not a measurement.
{"material": "amorphous Ge₁₉Sn₁₅Te₆₆", "family": "selector and phase-change alloys", "design": {"base": "Te", "second": "Sn", "second_percent": 15, "third": "Ge", "third_percent": 19, "fourth": null, "fourth_percent": 0}, "nominal_atomic_percent": {"Ge": 19.0, "Sn": 15.0, "Te": 66.0}, "method": "One cell of this glass, which learned potentials quenched from the melt and DFT then relaxed. One cell's values scatter about the glass's. The melts were cooled under a load, which was chosen to bring six trial glasses near their measured densities. So fast a quench leaves more disorder than a real glass has, and the composition may really crystallise or unmix. VASP then calculated the cells in r²SCAN+rVV10 at one k-point, without spin. A cell counts as relaxed if no force is over 0.15 eV/Å. A learned potential proposes how the ions follow a strain or a field, and directions in which it slides are pinned. That can leave one cell's modulus a fifth too high. The moduli are Voigt's averages, an upper bound. Neighbours are counted within 0.4 Å of the sum of their covalent radii but not across four-membered rings, and their means are over the atoms. The mean bond length averages each kind of bond's median. The formation energy is from the elements' crystals and molecules, whose runs had their own cutoff and k-meshes, with no correction. The electrons' responses are plain r²SCAN's. The spectrum is of independent electrons on a finer mesh, with the empty bands raised by HSE06's shift. Tauc's line is fitted where α is 100,000 to 400,000 per cm. The index is at 1550 nm, from that spectrum alone. The index leaves out the defects' absorption, below the Tauc gap or under 0.25 eV in r²SCAN. A nearly gapless cell's index can be a fifth from the others'.", "check_against_measurements": {"summary": "Against measurements on chalcogenide films and glasses, this method's mean error, and its root-mean-square error in a change, were: density 3% low and 4% (32 cases, and 1 with no value); Young's modulus 14% low and 20% (32 cases); index 7% high and 11% (18 cases); dielectric constant κ 4% high and 24% (8 cases, and 2 with no value); Tauc gap 22% low and 29% (27 cases). Over amorphous materials of all sorts, they were 1% high and 2% for 50 bond lengths, and 1% high and 13% for 53 coordination numbers. Between like materials the Tauc gap did no better than predicting no change. There were too few cases to judge dielectric constant κ. No formation energy or thermal conductivity was compared.", "properties": {"density": {"bar": "met", "least_change_taken_as_resolved": "10%"}, "Young's modulus": {"bar": "missed, with an error in a change of 20%, against a bar of 13% and 44% for predicting no change", "least_change_taken_as_resolved": "22%"}, "refractive index": {"bar": "missed, with an error in a change of 11%, against a bar of 3.5% and 22% for predicting no change", "least_change_taken_as_resolved": "13%"}, "mean bond length": {"bar": "missed, with an error in a change of 2.7% among films, against a bar of 2% and 22% for predicting no change", "least_change_taken_as_resolved": "4%"}, "mean coordination number": {"bar": "missed, with an error in a change of 13% (15% among films), against a bar of 10% and 69% for predicting no change", "least_change_taken_as_resolved": "17%"}}, "failed": {"Tauc gap, between like materials": "an error in a change of 29%, against a bar of 9% and 24% for predicting no change"}}, "atoms_in_the_cell": {"Ge": 19, "Sn": 15, "Te": 66}, "density_g_per_cm3": 5.638, "youngs_modulus_gpa": 21.948, "mean_coordination": 2.8, "mean_bond_length_angstrom": 2.81, "formation_energy_ev_per_atom": -0.014, "refractive_index": 4.866, "tauc_gap_ev": 0.293, "bulk_modulus_gpa": 16.833, "shear_modulus_gpa": 8.556, "hse06_gap_between_levels_at_gamma_ev": 0.386, "failures": ["It gave no response to a field. Its gap in r²SCAN is under 0.25 eV, which is too narrow for a finite field."], "structure_from_the_learned_potential": {"cubic_cell_side_angstrom": 14.951, "positions_angstrom": {"Ge": [[13.911, 11.303, 14.518], [2.7, 9.961, 1.367], [1.572, 12.292, 9.841], [13.175, 0.292, 13.677], [14.387, 2.923, 4.979], [10.327, 12.621, 5.616], [3.451, 4.6, 11.33], [3.833, 13.323, 2.6], [5.157, 3.194, 13.799], [14.583, 2.689, 1.111], [7.869, 4.893, 3.918], [13.384, 8.418, 9.921], [11.793, 4.204, 2.744], [3.382, 9.32, 8.555], [7.394, 14.897, 13.012], [12.96, 10.175, 5.857], [7.564, 6.322, 6.981], [6.258, 11.419, 14.153], [6.934, 13.313, 4.286]], "Sn": [[2.612, 6.059, 0.213], [11.07, 8.658, 13.14], [14.66, 6.828, 12.262], [9.559, 9.746, 8.639], [8.25, 4.78, 10.922], [10.793, 1.532, 5.274], [2.022, 9.365, 4.844], [4.428, 1.673, 4.601], [9.232, 5.529, 0.135], [9.699, 14.539, 9.015], [5.991, 8.477, 2.574], [0.36, 13.837, 2.034], [5.063, 12.822, 10.637], [13.732, 8.106, 1.521], [3.719, 12.833, 6.642]], "Te": [[1.205, 4.497, 13.071], [2.565, 12.626, 0.386], [5.872, 14.902, 2.301], [6.62, 5.563, 1.709], [0.515, 14.642, 12.546], [13.122, 4.975, 10.482], [5.453, 10.878, 8.314], [14.091, 6.441, 8.08], [10.941, 7.317, 10.395], [14.116, 12.42, 5.077], [14.941, 2.833, 10.628], [1.599, 4.262, 4.427], [6.128, 8.377, 5.796], [2.786, 11.175, 11.846], [12.44, 10.545, 8.422], [7.591, 2.304, 14.137], [8.453, 7.958, 13.831], [14.137, 13.145, 10.523], [12.325, 4.452, 5.417], [10.868, 2.157, 10.737], [2.485, 8.277, 10.774], [9.486, 11.211, 11.219], [0.958, 8.79, 14.509], [5.773, 3.957, 9.545], [6.806, 10.574, 11.697], [3.84, 3.264, 1.177], [6.488, 6.658, 9.421], [14.251, 7.974, 5.348], [5.224, 5.722, 13.112], [9.801, 4.244, 8.403], [5.93, 14.835, 6.37], [10.687, 10.223, 4.634], [5.107, 13.833, 13.687], [0.139, 5.107, 1.997], [13.062, 1.726, 8.842], [1.858, 5.871, 9.275], [12.775, 2.794, 14.196], [3.263, 7.412, 2.975], [12.553, 6.369, 14.242], [3.882, 1.94, 11.93], [3.703, 7.364, 6.834], [9.386, 6.834, 4.86], [10.797, 6.733, 2.377], [2.28, 14.566, 4.334], [1.322, 10.729, 7.714], [12.764, 10.859, 12.044], [11.29, 14.61, 11.977], [8.423, 12.326, 7.334], [12.616, 13.61, 0.639], [7.174, 0.21, 10.421], [8.658, 1.901, 7.309], [6.186, 4.342, 5.814], [0.367, 1.231, 6.8], [12.187, 13.925, 6.944], [4.824, 9.305, 14.65], [11.807, 10.144, 0.77], [0.22, 10.82, 2.894], [9.332, 2.932, 2.995], [7.997, 11.793, 1.036], [13.471, 1.321, 3.114], [4.581, 11.191, 3.906], [9.358, 13.6, 14.23], [2.628, 2.845, 7.011], [2.803, 14.452, 9.096], [1.79, 1.329, 0.427], [9.566, 14.18, 3.708]]}}, "structure_relaxed_by_dft": {"cubic_cell_side_angstrom": 15.054, "positions_angstrom": {"Ge": [[13.919, 11.3, 14.61], [2.333, 9.977, 1.143], [1.571, 12.439, 9.884], [13.267, 0.225, 13.789], [14.522, 2.943, 5.057], [10.346, 12.718, 5.755], [3.463, 4.723, 11.399], [3.897, 13.441, 2.693], [5.23, 3.225, 13.778], [14.798, 2.606, 1.193], [7.857, 4.981, 3.987], [13.544, 8.423, 9.927], [11.825, 4.237, 2.718], [3.345, 9.389, 8.604], [7.554, 15.041, 13.074], [13.015, 10.277, 5.918], [7.226, 6.557, 6.81], [6.359, 11.596, 14.237], [6.994, 13.294, 4.395]], "Sn": [[2.545, 6.013, 0.145], [11.172, 8.626, 13.231], [14.726, 6.688, 12.232], [9.621, 9.747, 8.767], [8.45, 4.98, 10.963], [10.842, 1.646, 5.256], [2.0, 9.534, 4.895], [4.657, 1.637, 4.595], [9.297, 5.594, 0.248], [9.909, 14.846, 9.023], [5.982, 8.713, 2.422], [0.261, 13.637, 2.27], [5.079, 12.951, 10.681], [13.793, 7.97, 1.345], [3.69, 12.991, 6.675]], "Te": [[1.199, 4.397, 13.104], [2.631, 12.768, 0.473], [6.037, 14.958, 2.418], [6.643, 5.737, 1.763], [0.523, 14.614, 12.7], [13.252, 4.866, 10.437], [5.426, 10.931, 8.376], [14.266, 6.385, 8.022], [11.098, 7.292, 10.334], [14.169, 12.611, 5.198], [15.049, 2.713, 10.692], [1.64, 4.268, 4.43], [5.923, 8.546, 5.662], [2.804, 11.232, 11.849], [12.493, 10.589, 8.504], [7.714, 2.436, 14.071], [8.535, 7.965, 13.89], [14.236, 13.205, 10.666], [12.425, 4.505, 5.398], [10.912, 2.214, 10.694], [2.42, 8.272, 10.792], [9.671, 11.13, 11.387], [0.873, 8.724, 14.31], [5.909, 4.134, 9.755], [6.884, 10.736, 11.768], [3.893, 3.128, 1.086], [6.616, 6.841, 9.419], [14.286, 8.088, 5.353], [5.178, 5.816, 13.307], [9.984, 4.219, 8.529], [6.012, 14.867, 6.467], [10.704, 10.332, 4.754], [5.231, 14.007, 13.77], [0.066, 5.074, 2.066], [13.201, 1.746, 8.786], [1.862, 5.913, 9.225], [12.926, 2.703, 14.428], [3.179, 7.783, 2.778], [12.613, 6.27, 14.176], [3.955, 2.03, 11.854], [3.576, 7.417, 6.834], [9.358, 6.786, 5.202], [10.901, 6.77, 2.458], [2.366, 14.837, 4.325], [1.222, 10.787, 7.847], [12.898, 10.677, 12.063], [11.385, 14.701, 12.066], [8.554, 12.451, 7.609], [12.732, 13.632, 0.691], [7.4, 0.154, 10.474], [8.706, 1.997, 7.326], [6.045, 4.391, 5.794], [0.483, 1.267, 6.898], [12.366, 13.919, 7.027], [4.763, 9.577, 14.714], [11.86, 10.052, 0.78], [0.137, 10.619, 2.763], [9.274, 2.973, 3.067], [8.059, 11.917, 1.072], [13.617, 1.291, 3.193], [4.558, 11.31, 4.043], [9.479, 13.652, 14.277], [2.741, 2.89, 7.033], [2.738, 14.637, 9.106], [1.92, 1.196, 0.472], [9.545, 14.31, 3.868]]}}, "run_times": ["melt and quench on a learned NEP in LAMMPS, and an anneal on PET-MAD-S 1.6, 6 runs (100 atoms): 894 to 1,059 s each on 4 vCPUs (AMD EPYC).", "r²SCAN+rVV10 relaxation in VASP, 6 runs (100 atoms): 628 to 1,205 s each on 16 vCPUs (AMD EPYC, Intel Xeon).", "a step, with no result, 4 runs: 55 to 152 s each on 16 vCPUs (AMD EPYC, Intel Xeon).", "r²SCAN+rVV10 elastic constants in VASP, 6 runs (100 atoms): 1,011 to 2,055 s each on 16 vCPUs (AMD EPYC, Intel Xeon).", "HSE06 levels in VASP, 4 runs (100 atoms): 238 to 288 s each on 16 vCPUs (AMD EPYC).", "r²SCAN optical spectrum in VASP, 4 runs (100 atoms): 468 to 748 s each on 16 vCPUs (AMD EPYC, Intel Xeon)."]}